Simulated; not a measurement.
{"subject": "A step of wet etching: the In–N bond of [In(OH)₃–NH₂]⁻, attacked in water by water, with 3 further water molecules", "context": "The cluster is a free molecule that stands for one site of InN in an alkali, with no lattice to hold it. A metal starts with at most four neighbours here, fewer than it has in many solids, and so may react far more easily than its film. Its levels include its uptake of water, which is taken to be fast, so they aren't like for like with a nonmetal's. It can take up only the case's own few waters, which it shares with any second metal, so it may still have too few. The etchant is met in rinses and every aqueous bath. Clusters and etchants are crossed systematically, so this needn't be a workable etch, and one step's rate isn't a film's etch rate.", "cluster_smiles": "[OH][In-:1]([OH])([OH])[NH2:2]", "etchant_smiles": "[OH2:3]", "numbered_atoms": "1 is the centre, 2 leaves it, and 3 or an atom like it attacks. Protons on N, O, S and halogens are free to move, so the names are of the starting forms.", "total_charge": -1, "method": {"search": "A learned potential (OrbMol-v2), with a correction for the solvent that we fitted to DFT, searched at random for the complexes, intermediates and saddles, with protons passing directly or by way of the other molecules. It kept only paths on which the named etchant breaks the named bond, though a water may bind the centre too, and which leave the cluster's other bonds whole. So an attack by another of the molecules, on another bond or on a capping group may be faster. Most of that search ran on a quicker network that we taught to copy the potential, which then refined the lowest. A second search tried more of the waters on each metal, and other ways of sharing them and their protons, at the minima and saddles of the likelier paths, and a third did so again at those that then seemed to decide the barrier. DFT converged those that seemed clearly lower, and ωB97M-V chose among them. B3LYP-D4 binds each of a metal's ligands about 10 kJ/mol more weakly than ωB97M-V. That, and its liking for H₃O⁺, were then allowed for in choosing those forms, the paths and the side wells. All structures are closed shells, so no path by way of radicals, or of the solid's own electrons and holes, was searched.", "structures_and_vibrations": "B3LYP-D4 in PySCF, in a C-PCM continuum of water with SMD's radii (but at least 2 Å for metals), then converged the lowest candidates, followed each saddle downhill to both its ends by relaxations in short steps, and gave the vibrations, by differences of its forces. Its basis is def2-SVP on H to F, and def2-TZVP on heavier atoms without the main groups' f functions, with diffuse functions on N, chalcogens and halogens. Every structure, vibration and energy here is from DFT or beyond. ", "energies": "Final energies are single points by PySCF, in the def2-TZVPD basis with density fitting, in SMD's continuum of water at 25 °C, with SMD18's radii for Br and I and at least 2 Å for each metal. Elements past Kr have def2's scalar-relativistic core potentials, and there is no other relativity, no spin–orbit coupling and no counterpoise correction. The second continuum is C-PCM, with 1.2 times the van der Waals radii (1.32 Å for H, and at least 2.4 Å for metals) and no surface tensions. The values in a vacuum are on the same structures. There most ions with two or more negative charges don't bind their last electrons, which only the basis holds in. CCSD(T) is a composite estimate of its basis limit in a vacuum, with ωB97M-V's solvation energy added: Hartree–Fock in quadruple zeta, MP2's correlation extrapolated from triple and quadruple zeta (both by PySCF), and Psi4's DLPNO-CCSD(T) less its local MP2 in triple zeta, with its normal cut-offs, but for a tight one on pairs and looser ones on triples. The bases are jun-cc-pV(n+d)Z for H, B to F and Al to Cl, cc-pwCVnZ for the d block, and aug-cc-pwCVnZ less its highest diffuse shell for the heavier p block, with core potentials from Cu on. The d block's outer cores and the heavier p block's d shells are correlated, and other cores are frozen. On 14 small reactions of ours, the local approximation was 0.014 eV (0.6% of their mean size) from canonical CCSD(T) on average, and at most 0.04 eV (3%), and bound every complex a little too weakly.", "charges_and_bond_orders": "Charges, Wiberg's bond orders (both in intrinsic atomic orbitals) and frontier levels are ωB97M-V's in SMD. Atoms are numbered by their lines in that point's own structure, and angles are in degrees.", "free_energies": "A free energy adds to each method's energy the zero-point and thermal terms of a rigid rotor and harmonic oscillator, with Grimme's free-rotor entropy for soft modes, at 1 mol/L. Each state is the lowest arrangement that was found for it, with no symmetry number or entropy of conformers, so values are for one bond. Changes of conformer and of hydrogen bonds, the moves of protons away from an intermediate's centre or within the reactants' and products' complexes, and a metal's uptake of water are all taken to be fast.", "barriers_and_rates": "The barrier is the largest rise in free energy along the path, from the separate reactants, their complex, or any intermediate that is reached before that rise's top. B3LYP-D4, with estimated thermal terms, judges which minima off the path are so reached. But where such a minimum seemed deep enough to raise the barrier, and its way in lay within about 30 kJ/mol of that top, ωB97M-V at 25 °C settles it for all methods. Every method's barrier is along the path that is lowest by ωB97M-V, which needn't be its own lowest. Rates are Eyring's, with no tunnelling or recrossing. The continuum is that of pure water at 25 °C at every temperature, which is a rough stand-in for a hot or concentrated bath, and its own entropy is counted in the energy. Bringing molecules together costs a gas's entropy here, so a barrier from the separate reactants probably grows too fast with temperature, by roughly 15 kJ/mol in 100 K, and these rates give no reliable activation energy."}, "known_errors": "These calculations missed their check against measurements, in every method. On 31 measured rates of molecules in water, ωB97M-V's barriers are 13 kJ/mol (17%) off on average, which is over a hundredfold in rate. It orders 49 of 53 clearly different pairs of molecules' rates rightly, but its differences are about as far off as the measured ones are large. Against 19 etch rates of Si, Ge and their compounds, each taken as one site's barrier, it's 27 kJ/mol (30%) off, and orders only 16 of 21 clear pairs rightly, so it doesn't predict selectivities. Its 22 activation energies are 30 kJ/mol (51%) too low on average. No molecule tested an oxidation, fluoride's attack on Si, or any bond of Si or Ge but Si–O, and nothing tested HfO₂, ZrO₂, a low-k film or any III–V compound but AlN. For metals, ωB97M-V's barriers are 15 kJ/mol (29%) too low on average for eight exchanges on dissolved Al and Ga. Against nine etch rates of metals' oxides they are 44 (54%) too low, and order only 8 of 14 clear pairs rightly. In our own tests, three new searches in place of the one, with an earlier and less thorough way of following them up, moved 102 barriers by 4 kJ/mol (6%) on average, 13 of them by over 10, and by at most 26. Converging and vibrating the structures again in a triple-zeta basis on every atom moved 21 smaller cases' barriers by 1.2 kJ/mol (1.4%) on average, and by at most 4. The forces leave out the grid's response. Adding it, on a finer grid, moved 34 structures' free energies by 0.3 kJ/mol on average (0.4% of a typical barrier), and by at most 3.", "separate_reactants": {"about": "The zero of every level is the cluster alone at 1 mol/L, and the etchant together with its waters at 13.8 mol/L, which is pure water's 55.3 shared among such clusters, each in the continuum. Its metal has taken up no more water there, so the other levels include any that it then binds.", "cluster": {"centre": "In2", "centre's_charge": 1.53, "centre's_neighbours": [{"atoms": "In2–N1", "group": "NH₂, which leaves", "length_ang": 2.097, "bond_order": 0.7, "charge": -1.1, "hydrogen_bonds_accepted": 0}, {"atoms": "In2–O3", "group": "OH", "length_ang": 2.102, "bond_order": 0.52, "charge": -1.04, "hydrogen_bonds_accepted": 0, "angle_from_the_leaving_atom": 115}, {"atoms": "In2–O4", "group": "OH", "length_ang": 2.102, "bond_order": 0.51, "charge": -1.04, "hydrogen_bonds_accepted": 0, "angle_from_the_leaving_atom": 117}, {"atoms": "In2–O5", "group": "OH", "length_ang": 2.102, "bond_order": 0.52, "charge": -1.04, "hydrogen_bonds_accepted": 0, "angle_from_the_leaving_atom": 108}], "highest_filled_eV": -9.158, "lowest_empty_eV": 0.344}, "etchant_with_its_waters": {"molecules": "4 H₂O", "highest_filled_eV": -11.552}}, "mechanism": "hydrolysis, in which the metal's uptake of water isn't counted as a step of its own", "lowest_path_found": [{"point": "the reactants' complex", "molecules": "InH₇NO₄⁻ + 3 H₂O", "free_energy_at_25_C_kJ_per_mol": {"ωB97M-V": -58.2, "PBE0-D3(BJ)": -57.4, "r²SCAN-D4": -71.8, "LC-ωPBE-D3(BJ)": -59.0, "ωB97M-V in C-PCM": -58.4}, "energy_without_thermal_terms_by_ωB97M-V_kJ_per_mol": -121.4, "centre": "In2", "centre's_charge": 1.54, "centre's_neighbours": [{"atoms": "In2–N5", "group": "NH₃, which leaves", "length_ang": 2.327, "bond_order": 0.3, "charge": -0.81, "hydrogen_bonds_accepted": 0}, {"atoms": "In2–O1", "group": "OH", "length_ang": 2.125, "bond_order": 0.47, "charge": -0.98, "hydrogen_bonds_accepted": 1, "angle_from_the_leaving_atom": 85}, {"atoms": "In2–O3", "group": "OH", "length_ang": 2.1, "bond_order": 0.54, "charge": -1.02, "hydrogen_bonds_accepted": 0, "angle_from_the_leaving_atom": 87}, {"atoms": "In2–O4", "group": "OH", "length_ang": 2.156, "bond_order": 0.45, "charge": -0.98, "hydrogen_bonds_accepted": 1, "angle_from_the_leaving_atom": 173}, {"atoms": "In2–O8", "group": "OH", "length_ang": 2.122, "bond_order": 0.47, "charge": -0.96, "hydrogen_bonds_accepted": 1, "angle_from_the_leaving_atom": 84}]}, {"point": "saddle 1", "what": "Between the two ends of its descents, In2–N5 breaks.", "unstable_mode_per_cm": "119i", "that_mode_mostly_changes": ["In2–N5"], "free_energy_at_25_C_kJ_per_mol": {"ωB97M-V": -29.6, "PBE0-D3(BJ)": -31.7, "r²SCAN-D4": -39.9, "LC-ωPBE-D3(BJ)": -30.4, "ωB97M-V in C-PCM": -33.7}, "energy_without_thermal_terms_by_ωB97M-V_kJ_per_mol": -85.6, "centre": "In2", "centre's_charge": 1.56, "centre's_neighbours": [{"atoms": "In2–N5", "group": "NH₃, which leaves", "length_ang": 3.148, "bond_order": 0.08, "charge": -0.84, "hydrogen_bonds_accepted": 1}, {"atoms": "In2–O1", "group": "OH", "length_ang": 2.094, "bond_order": 0.52, "charge": -0.96, "hydrogen_bonds_accepted": 1, "angle_from_the_leaving_atom": 170}, {"atoms": "In2–O3", "group": "OH", "length_ang": 2.077, "bond_order": 0.57, "charge": -1.01, "hydrogen_bonds_accepted": 0, "angle_from_the_leaving_atom": 78}, {"atoms": "In2–O4", "group": "OH", "length_ang": 2.082, "bond_order": 0.52, "charge": -0.97, "hydrogen_bonds_accepted": 1, "angle_from_the_leaving_atom": 65}, {"atoms": "In2–O7", "group": "OH", "length_ang": 2.09, "bond_order": 0.51, "charge": -0.95, "hydrogen_bonds_accepted": 1, "angle_from_the_leaving_atom": 74}]}, {"point": "the products' complex", "molecules": "InH₄O₄⁻ + NH₃ + 3 H₂O", "free_energy_at_25_C_kJ_per_mol": {"ωB97M-V": -34.1, "PBE0-D3(BJ)": -39.9, "r²SCAN-D4": -45.7, "LC-ωPBE-D3(BJ)": -35.7, "ωB97M-V in C-PCM": -36.9}, "energy_without_thermal_terms_by_ωB97M-V_kJ_per_mol": -94.3, "centre": "In2", "centre's_charge": 1.6, "centre's_neighbours": [{"atoms": "In2–N5", "group": "NH₃, which leaves", "length_ang": 4.257, "bond_order": 0, "charge": -0.84, "hydrogen_bonds_accepted": 1}, {"atoms": "In2–O1", "group": "OH", "length_ang": 2.085, "bond_order": 0.52, "charge": -0.94, "hydrogen_bonds_accepted": 2}, {"atoms": "In2–O3", "group": "OH", "length_ang": 2.074, "bond_order": 0.58, "charge": -1.0, "hydrogen_bonds_accepted": 0}, {"atoms": "In2–O4", "group": "OH", "length_ang": 2.086, "bond_order": 0.52, "charge": -0.96, "hydrogen_bonds_accepted": 1}, {"atoms": "In2–O9", "group": "OH", "length_ang": 2.082, "bond_order": 0.53, "charge": -0.96, "hydrogen_bonds_accepted": 1}]}], "barrier": {"at_25_C_kJ_per_mol": {"ωB97M-V": 28.7, "PBE0-D3(BJ)": 25.7, "r²SCAN-D4": 31.9, "LC-ωPBE-D3(BJ)": 28.7, "ωB97M-V in C-PCM": 24.8}, "range_over_the_methods_kJ_per_mol": 7.1, "that_range_as_percent_of_ωB97M-V's_barrier": 25, "by_ωB97M-V_it_runs": "from the reactants' complex to saddle 1", "its_parts_by_ωB97M-V_kJ_per_mol": {"energy_in_a_vacuum": 27.8, "the_continuum": 8.0, "zero_point_energy": -4.1, "thermal_enthalpy": 0.9, "minus_T_times_entropy": -3.8}, "the_same_rise_by_the_structures'_B3LYP-D4_kJ_per_mol": 28.4}, "rates": [{"celsius": 25, "barrier_by_ωB97M-V_kJ_per_mol": 28.7, "log10_of_the_rate_per_second_in_pure_water": {"ωB97M-V": 7.8, "PBE0-D3(BJ)": 8.3, "r²SCAN-D4": 7.2, "LC-ωPBE-D3(BJ)": 7.8, "ωB97M-V in C-PCM": 8.5}}, {"celsius": 80, "barrier_by_ωB97M-V_kJ_per_mol": 28.4, "log10_of_the_rate_per_second_in_pure_water": {"ωB97M-V": 8.7, "PBE0-D3(BJ)": 9.1, "r²SCAN-D4": 8.2, "LC-ωPBE-D3(BJ)": 8.7, "ωB97M-V in C-PCM": 9.2}}, {"celsius": 160, "barrier_by_ωB97M-V_kJ_per_mol": 28.2, "log10_of_the_rate_per_second_in_pure_water": {"ωB97M-V": 9.6, "PBE0-D3(BJ)": 9.9, "r²SCAN-D4": 9.2, "LC-ωPBE-D3(BJ)": 9.6, "ωB97M-V in C-PCM": 10.0}}], "net_reaction": {"about": "That bond's reaction with the neutral reagent, between separate molecules in the continuum with no explicit water, each at 1 mol/L but for water, which is pure. Against eight measured equilibria, ωB97M-V's net reactions are 28 kJ/mol (109%) too favourable for the four in which HF replaces a borate's OH, and 6 (47%) off on average for the rest.", "smiles": "O + [NH2][In-]([OH])([OH])[OH] >> N + [OH][In-]([OH])([OH])[OH]", "free_energy_at_25_C_kJ_per_mol": {"ωB97M-V": -46.3, "PBE0-D3(BJ)": -44.9, "r²SCAN-D4": -48.8, "LC-ωPBE-D3(BJ)": -47.7, "CCSD(T)": -46.1, "ωB97M-V in C-PCM": -45.8}, "energy_without_thermal_terms_by_ωB97M-V_kJ_per_mol": -36.2}, "starts_in_the_search": 10016, "series": ["[M(OH)₃–NH₂]⁻, in which what changes is the element M", "[In(OH)₃–NH₂]⁻ with each etchant"], "structures_ang": {"the separate cluster": ["N 1.996 -0.045 0.452", "In -0.051 -0.020 -0.004", "O -0.496 0.530 -1.984", "O -1.079 -1.846 0.162", "O -0.981 1.367 1.271", "H 2.135 -0.275 1.440", "H 2.468 -0.786 -0.073", "H -0.075 1.379 -2.183", "H -1.994 -1.724 -0.134", "H -1.923 1.421 1.052"], "the reactants' complex": ["O -1.312 0.208 1.430", "In -1.032 0.126 -0.674", "O -2.641 0.712 -1.891", "O -1.262 -2.013 -0.811", "N -0.498 2.383 -0.477", "O 2.599 0.951 0.220", "O 0.731 -2.843 0.831", "O 0.900 -0.018 -1.541", "O 1.194 -0.390 2.242", "H -1.791 -0.590 1.703", "H -3.069 -0.080 -2.248", "H -2.124 -2.271 -0.453", "H 0.330 2.516 0.109", "H -1.258 2.923 -0.056", "H 3.481 0.598 0.033", "H -0.293 2.808 -1.385", "H -0.019 -2.566 0.235", "H 0.943 -2.033 1.342", "H 1.998 0.564 -0.493", "H 1.102 -0.951 -1.706", "H 1.758 0.090 1.594", "H 0.263 -0.124 1.996"], "saddle 1": ["O -0.665 -2.384 1.326", "In -0.779 -1.057 -0.289", "O -1.967 -1.819 -1.814", "O -1.539 0.743 0.430", "N -0.738 1.310 -2.364", "O 0.642 -0.936 3.243", "O 1.214 -0.875 -0.894", "O 2.473 1.216 0.134", "O 0.456 1.608 2.029", "H -1.557 -2.635 1.612", "H -2.064 -2.775 -1.688", "H -1.470 1.270 -0.391", "H 0.240 1.607 -2.356", "H -0.820 0.594 -3.089", "H 0.605 -0.026 2.870", "H 0.154 -1.487 2.578", "H 2.494 1.890 -0.561", "H 1.694 -1.685 -0.666", "H 2.013 0.425 -0.283", "H -1.284 2.112 -2.690", "H -0.319 1.342 1.460", "H 1.217 1.562 1.405"], "the products' complex": ["O 0.112 1.193 1.289", "In -1.621 0.820 0.192", "O -3.122 1.919 1.110", "O -1.349 1.243 -1.832", "N 1.777 -1.377 1.512", "O 2.170 1.441 -0.509", "O 0.881 -0.196 -2.427", "O 0.372 -2.306 -0.689", "O -2.012 -1.221 0.061", "H -0.022 1.967 1.858", "H -3.934 1.853 0.586", "H -1.184 2.190 -1.954", "H 2.770 -1.165 1.393", "H 1.690 -1.905 2.383", "H 1.452 1.400 0.172", "H 1.826 0.869 -1.230", "H 0.058 0.341 -2.282", "H 0.741 -0.993 -1.859", "H 0.940 -2.043 0.093", "H 1.288 -0.483 1.641", "H -2.303 -1.563 0.919", "H -0.530 -1.982 -0.428"]}, "run_times": ["search by a learned potential (OrbMol-v2) plus a model of solvation, 5 runs (12 to 22 atoms): 147 to 946 s each on 16 vCPUs (AMD EPYC).", "convergence of saddles, with the descents to their ends, by B3LYP-D4 in C-PCM water, in PySCF (22 atoms): 438 s on 8 vCPUs (AMD EPYC).", "relaxation of the lowest candidates by B3LYP-D4 in C-PCM water, in PySCF, 3 runs (22 atoms): 162 to 240 s each on 8 vCPUs (AMD EPYC).", "vibrations by B3LYP-D4 in C-PCM water, in PySCF, 3 runs (22 atoms): 295 to 520 s each on 16 vCPUs (AMD EPYC).", "def2-TZVPD single points in PySCF, in four functionals in SMD water, and in ωB97M-V also in C-PCM and a vacuum, 9 runs (3 to 22 atoms): 14 to 591 s each on 4 vCPUs (AMD EPYC, Intel Xeon).", "search by a learned potential (OrbMol-v2) plus a model of solvation, 4 runs (3 to 10 atoms): 10 to 304 s each on 4 vCPUs (AMD EPYC, Intel Xeon).", "relaxation of the lowest candidates by B3LYP-D4 in C-PCM water, in PySCF, 5 runs (3 to 12 atoms): 17 to 133 s each on 4 vCPUs (AMD EPYC, Intel Xeon).", "vibrations by B3LYP-D4 in C-PCM water, in PySCF, 5 runs (3 to 12 atoms): 7 to 235 s each on 4 vCPUs (AMD EPYC, Intel Xeon)."]}